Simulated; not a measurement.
{"formula": "TiGeO4", "space_group": "P2_1/c", "property": "point defect", "of": {"defect": "Ti on Ge's site"}, "method": {"name": "HSE06 supercell at one k-point, with the atoms held where r²SCAN left them after a search in PBEsol, and corrected for its size", "program": "VASP 6.6.1, with our DFT code for the band gap and the permittivities, and pydefect 0.10.1 for the correction"}, "notes": ["Charges from +2 to −2 were calculated, in a supercell of 96 atoms whose images lie 10.7 Å apart. There, at one mean-value k-point, away from Γ, VASP relaxed 16 defect structures with PBEsol, and then, with r²SCAN, the best at each charge that the defect held. A relaxation stops, often at its first step in the second functional, once it is predicted to gain under 4 meV more in the first or 8 meV in the second, and that gain is counted. One that runs out of steps may have up to 50 meV left. The size correction (after Kumagai and Oba) uses a static permittivity of 33 to 188 by axis.", "Where Ti has a partly filled d or f shell, its levels are less sure, since its structures and spins come from semilocal functionals, and a hybrid too can misplace such a shell.", "An electron that might trap itself beside it wasn't sought. This Ti has no valence electron left to give once the defect's charge is 0, so at +2 the further holes are on the host's atoms. Only the nearest neighbours are listed, so longer bonds may be left out.", "In such a compound of Ti, HSE06's gap may be too wide as well as too narrow, and the levels' depths err with it.", "The remaining notes are on the crystal's structure and ground state.", "The gap in r²SCAN is typically 20 to 30% too narrow, by our tests."], "caution": "Some of these results are doubtful; see the notes after them.", "structure": {"cell": {"a": 5.373, "b": 4.492, "c": 5.347, "beta": 113.47}, "sites": [["Ti", "2a", 0, 0, 0], ["Ge", "2d", 0.5, 0, 0.5], ["O", "4e", 0.1603, 0.1864, 0.3554], ["O", "4e", 0.3534, 0.7023, 0.6571]], "relaxed_in": "r²SCAN", "starting_structure": "a calculated one from the Alexandria database"}, "values": {"host_band_gap_eV": 3.22, "stable_charges": null, "transition_levels": [{"charges": "+2/0", "above_valence_band_eV": null, "below_conduction_band_eV": null}]}, "ground_state": {"method": "r²SCAN", "program": "our DFT code", "energy_above_hull_meV_per_atom": 46, "magnetic_order": "none"}, "notes_on_the_results": {"notes": ["VASP then ran HSE06 on three of the defect's structures and on the perfect cell, with the atoms held. Those are the states that were stable in r²SCAN or might become so, with any other spin that lay lowest in PBEsol but that neither of the two could hold, and the hybrid hasn't tested any other charge. The valence-band top is the perfect cell's highest level, moved by r²SCAN's step from its k-point to the true top, and the gap of 3.2 eV is HSE06's by our DFT code.", "As the Fermi level rises through the gap, the defect's charge seems to go from +2 to 0. (+2/0) isn't settled: at a charge of +1, its electron might trap itself in so polar a crystal, and no distortion that would trap it was calculated. Whatever that state's energy, the charges +2 and 0 cross 0.19 eV above the valence-band top and 3.03 eV below the conduction-band bottom. The charge of 0 may not be stable at all, since the state at a charge of +1 may lie lower. No negative state was found to be stable in the gap (though the crossing (0/−1) lies only 0.05 eV inside the conduction band).", "Counting from the valence-band top, the study from r²SCAN's energies, in the same gap, has (+2/0) unsettled at 0.05 eV.", "At a charge of 0, it has 6 O at 1.93 to 1.97 Å, where Ge had 6 O at 1.87 to 1.91 Å. At a charge of +2, it has 6 O at 1.83 to 2.05 Å, where Ge had 6 O at 1.87 to 1.91 Å, and lies 0.3 Å off the site, and one O atom has moved 0.9 Å off its site, and two O have formed a bond of 1.48 Å.", "At a charge of +2, HSE06 leaves a force of 1.0 eV/Å, net of any in the perfect cell, on an atom, so that state might gain up to some tenths of an eV by relaxing."], "on_the_method": {"known_error": "This sort of defect wasn't checked systematically, but donors' levels deeper than 0.1 eV were 0.3 eV from measured ones on average, and anion vacancies' 0.5 eV."}}, "run_times": {"this_property": ["Our DFT code, r²SCAN single point (12 atoms, 72 k-points): 7 s on 4 vCPUs (Intel Xeon).", "Our DFT code, HSE06 single point with band energies (12 atoms, 90 k-points, bands at 1 k-point): 43 s on 16 vCPUs (Intel Xeon).", "Our DFT code, r²SCAN single point with band energies (12 atoms, 160 k-points, bands at 4 k-points): 13 s on 4 vCPUs (Intel Xeon).", "Our DFT code, r²SCAN DFPT Γ-point phonons, permittivity and Born charges with their ground state (12 atoms, 120 k-points, further k-points of its own for the field's response): 38 s on 16 vCPUs (AMD EPYC).", "Our DFT code, r²SCAN DFPT Γ-point phonons with their ground state (12 atoms, 480 k-points): 62 s on 16 vCPUs (AMD EPYC).", "pydefect, finite-size charge corrections, 22 runs: 2 to 5 s each on 4 vCPUs, summing to 59 s.", "Its runs, timed or not, include those on the perfect crystal, and the semilocal search for the defect's structures."]}}